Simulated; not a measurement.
{"formula": "BaPdCuSi2", "space_group": "I-4m2", "property": "electric field gradients and quadrupole couplings", "method": {"name": "r²SCAN", "program": "our DFT code", "known_error": "In our tests on 74 crystals, 83 quadrupole couplings of various elements lay typically 10% from the measured ones, and within 25% four times in five, though small ones can be far off."}, "notes": ["The gradients are for atoms at rest. Vzz is the tensor's principal value of largest size. A coupling is the size of eQVzz/h, for the isotope's tabulated quadrupole moment Q (Stone, IAEA, INDC(NDS)-0833, 2021).", "The gradient at Pd is what is left of large parts that cancel. In our repeats of gradients over 0.3 × 10²¹ V/m² that passed our other checks, our DFT code's and VASP's sizes differed by over a quarter at 3 of 36 sites of Pd and 12 of 55 of Pt."], "caution": "Some of these results are doubtful; see the notes after them.", "values": {"sites": {"Ba": {"Vzz_1e21_V_per_m2": -0.77, "asymmetry": 0.0, "isotope": "137Ba", "quadrupole_coupling_size_MHz": 4.37, "highest_NQR_line_MHz": 2.18}, "Pd": {"Vzz_1e21_V_per_m2": 4.95, "asymmetry": 0.0, "isotope": "105Pd", "quadrupole_coupling_size_MHz": 78.9, "highest_NQR_line_MHz": 23.7}, "Cu": {"Vzz_1e21_V_per_m2": 1.12, "asymmetry": 0.0, "Vzz_axis": "along c", "isotope": "63Cu", "quadrupole_coupling_size_MHz": 5.96, "highest_NQR_line_MHz": 2.98}, "Si": {"Vzz_1e21_V_per_m2": 2.83, "asymmetry": 0.26}}}, "structure": {"cell": {"a": 4.397, "c": 10.089}, "sites": [["Ba", "2a", 0, 0, 0], ["Pd", "2c", 0, 0.5, 0.25], ["Cu", "2d", 0, 0.5, 0.75], ["Si", "4e", 0, 0, 0.368]], "relaxed_in": "r²SCAN", "starting_structure": "a calculated one from the Alexandria database"}, "ground_state": {"method": "r²SCAN", "program": "our DFT code", "energy_above_hull_meV_per_atom": 119, "magnetic_order": "none"}, "notes_on_the_results": {"notes": ["By Löwdin's projections, Cu's d orbitals hold 9.69 electrons, and dxy + dx²−y² − (dxz + dyz)/2 − dz² is −0.01, with z along the axis of Vzz. These counts move charge from anions to cations, so they compare only between sites with like neighbours, and to about 0.03 electron. A positive imbalance makes Vzz more positive, but uneven p orbitals, which aren't counted, often outweigh it.", "At Ba, Pd and Si, a coarser mesh of k-points may change the gradient by up to a quarter, or by 0.04 × 10²¹ V/m² where it is small.", "The remaining notes are on the crystal's structure and ground state.", "Started from a learned potential's guess instead, DFT relaxes the crystal into another form, with space group I-4m2 and 20.77 Å³ per atom, which is 9 meV per atom lower, and which the energy above the hull doesn't count."]}, "run_times": {"this_property": ["Our DFT code, r²SCAN single point with electric field gradients, 2 runs (5 atoms): 36 s (2,025 k-points) and 66 s (4,000 k-points) on 4 vCPUs (Intel Xeon).", "Our DFT code, r²SCAN single point (5 atoms, 864 k-points): 22 s on 4 vCPUs (Intel Xeon).", "Together these used 8.3 vCPU-minutes."]}}